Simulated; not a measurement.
{"formula": "TlCuZrSe3", "space_group": "Cmcm", "property": "lattice thermal conductivity", "of": {"temperature_K": 600}, "method": {"name": "the phonons' Boltzmann equation with three-phonon, four-phonon and isotope scattering, and wave-like tunnelling between branches, on forces from r²SCAN", "program": "The DFT code, phono3py 4.13 and FourPhonon 1.3, with our own scripts for the force constants", "known_error": "In our tests near 300 K, some in PBEsol, crystals that were too anharmonic for this method or had imaginary modes came out at 0.3 to 4 times the measured value."}, "notes": ["The crystal is taken as perfectly ordered, and any mixing of its elements on one kind of site, as in a solid solution, would usually lower the conductivity, and greatly if their masses differ widely.", "An element's sites are numbered in the order in which the structure lists them.", "Wavevectors q are in the reciprocal axes of the conventional cell. After ≡ comes the shortest equivalent one.", "The vibrations are calculated without spin–orbit coupling, which can shift them with such heavy atoms.", "The remaining notes are on the crystal's structure and ground state.", "r²SCAN puts Cu's and Ag's filled d levels too high, so such a compound's gap is typically 0.6 to 1.1 eV too narrow, and can close."], "caution": "Some of these results are doubtful; see the notes after them.", "values": {"conductivity_W_per_m_K": null}, "structure": {"cell": {"a": 3.872, "b": 14.686, "c": 10.185}, "sites": [["Tl", "4c", 0, 0.2509, 0.25], ["Cu", "4c", 0, 0.5356, 0.25], ["Zr", "4a", 0, 0, 0], ["Se", "4c", 0, 0.9341, 0.25], ["Se", "8f", 0, 0.3749, 0.552]], "relaxed_in": "r²SCAN", "starting_structure": "a calculated one from the Materials Project"}, "ground_state": {"method": "r²SCAN", "program": "dft", "energy_above_hull_meV_per_atom": 0, "magnetic_order": "none"}, "notes_on_the_results": {"notes": ["The conductivity isn't settled, since in displacements as large as thermal motion's at 600 K the cubic forces are 32.3% of the harmonic ones, and we trust force constants of the lattice at rest only up to 30%. The fitted force constants give no imaginary phonon.", "Its phonons' widths are on average 13.3% of their frequencies, where we trust this perturbation theory only up to 8%. Without four-phonon scattering, whose calculated rates are unsure once they are so high, the mean width would be 7.8%. The solution itself came to 0.59 W/(m K), as a mean over directions. That and the figures below may be far off, and count as no values. In our tests, crystals that were too anharmonic mostly came out at 0.4 to 0.9 times their measured conductivities, but CuI at 4 times. The force constants were fitted to the forces in 118 randomly displaced supercells, with Born charges found by perturbation theory with r²SCAN.", "By direction, the solution came to 0.82 W/(m K) along a, 0.22 along b and 0.75 along c.", "The heat capacity is 1.70 MJ/(m³ K). In displacements as large as classical thermal motion's, the cubic forces are 32% of the harmonic ones. The strongest bonds set that figure, which says little of a loosely held atom. Over all the modes, most of which carry little heat, the phonons' widths are on average 13.3% of their frequencies, and would be 7.8% without four-phonon scattering. Four-phonon collisions make 29% of the scattering of those that carry the heat.", "Half of the heat is carried by phonons below 73 cm⁻¹, and nine tenths below 157, in a spectrum that reaches 246. Half is carried by free paths of over 1.4 nm, in modes that hold 5.9% of the heat capacity. Half is carried by phonons that are faster than 1.8 km/s, and half by those that live longer than 0.64 ps. These medians follow whichever modes still carry the heat, so more scattering can raise them. Those figures are of the mean over directions. In the worst one, half of the heat is carried by modes that hold 0.06% of the heat capacity, and the carriers' velocities have a median component that way of 1.4 km/s, and their lifetimes a median of 9.4 ps. In the best, those are 3.3%, 1.6 km/s and 0.66 ps.", "By frequency, in steps of 20 cm⁻¹ from zero, the shares of the heat are 15, 11, 12, 16, 7, 16, 10, 3, 3 and 4%, with 2% above 200. By branch, counted from the lowest at each wavevector, the first 6 carry 9, 8, 6, 1, 2 and 1%, and the other 30 together 72%.", "These are the 8 modes with the largest shares of the heat on this mesh of 750 wavevectors, each with its number of equivalent wavevectors, its frequency, speed and lifetime, and their joint share: branch 3 at q = (0, 1/5, 0), ×2, 12 cm⁻¹, 2.6 km/s, 19 ps, 1.9%; branch 2 at q = (0, 0, 1/5), ×2, 13 cm⁻¹, 1.8 km/s, 18 ps, 1.4%; branch 3 at q = (1/15, 0, 0), ×2, 21 cm⁻¹, 3.1 km/s, 7.2 ps, 1.4%; branch 1 at q = (0, 1/5, 1/5), ×4, 13 cm⁻¹, 1.6 km/s, 14 ps, 1.4%; branch 1 at q = (1/15, 1/5, 1/5), ×8, 15 cm⁻¹, 1.4 km/s, 9.6 ps, 1.2%; branch 2 at q = (1/15, 1/5, 0), ×4, 13 cm⁻¹, 1.6 km/s, 13 ps, 1.0%; branch 1 at q = (1/15, 1/5, 0), ×4, 12 cm⁻¹, 1.7 km/s, 11 ps, 1.0%; branch 2 at q = (0, 1/5, 1/5), ×4, 15 cm⁻¹, 1.7 km/s, 8.8 ps, 1.0%. The modes nearest Γ also stand for the longer waves that the mesh misses, so their shares, and those of the lowest frequencies, depend on the mesh. The four-phonon rates are sampled at random, so the lifetime and share of a mode that is scattered mostly that way can be far off.", "It would be 35% higher without four-phonon scattering, the same with one isotope of each element, and 2% lower by relaxation times, which treat every collision as resisting the flow. Tunnelling between modes gives 39% of it, or 0.23 W/(m K), which is left out of the shares of the heat above. Our own correction for the longest sound waves, which phono3py's mesh samples poorly, gives 3% of the conductivity. In grains of 100 nm, whose walls scatter every phonon, it is 0.58 W/(m K), or 98% as much. That includes 0.23 W/(m K) of tunnelling, which was calculated again with the walls' scattering added to the modes' widths. Of the heat in those grains, tunnelling aside, half is carried below 76 cm⁻¹ and nine tenths below 158, and the lowest three branches carry 21%. With tunnelling, the conductivity within such a grain is 0.80 W/(m K) along a, 0.20 along b and 0.73 along c. Tunnelling isn't calculated again for the mean values without four-phonon scattering and with one isotope of each element, but is held at 0.23 W/(m K).", "By the fitted force constants, the lowest optical mode at Γ is 29 cm⁻¹, moving the atoms mostly along c, with 54% of its kinetic energy on Tl, 28% on Zr and 16% on Se (11% on Se1); and the lowest mode of the waves that double the cell, at the zone-boundary point q = (1, 0, 0) ≡ (0, 1, 0), is 9 cm⁻¹, moving the atoms mostly along c, with 34% of its kinetic energy on Zr, 32% on Se (16% on Se1 and 16% on Se2) and 30% on Tl. Under 40 cm⁻¹ the fit can be off by tens of cm⁻¹, and can hide a weak instability. A mode can be low because its atoms are heavy, so these shares needn't show which atom is held most loosely.", "At 600 K its phonons are strongly damped. Heat then also shifts their frequencies, which is left out, and can change the value by a third or more.", "A separate calculation of its harmonic spectrum, by frozen waves, found no imaginary mode at its own wavevectors."]}, "run_times": {"this_property": ["Drawing of randomly displaced supercells: 2 s on 4 vCPUs (AMD EPYC).", "r²SCAN single point, 106 runs: from 10 s (36 atoms, 10 k-points) to 89 s (60 atoms, 18 k-points) on 16 vCPUs, summing to 40 min.", "r²SCAN single point, 16 runs (36 atoms, 2×2×2 k-mesh): 31 to 40 s each on 4 vCPUs (AMD EPYC), summing to 9.5 min.", "r²SCAN DFPT permittivity and Born charges with their ground state (12 atoms, 144 k-points, 972-point k-mesh for the density and further k-points of its own for the field's response): 1.9 min on 16 vCPUs (AMD EPYC).", "phono3py and FourPhonon, phonon Boltzmann transport with three-phonon scattering and randomly sampled four-phonon processes, after a fit of force constants to given forces (12 atoms, 750 three-phonon q-points): 3.9 min on 16 vCPUs (AMD EPYC).", "Together these used 13 vCPU-hours."]}}